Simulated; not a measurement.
{"formula": "Si2O3Cl2", "space_group": "R-3", "property": "refractive index and optical absorption", "method": {"name": "r²SCAN+rVV10 by independent particles, moved to HSE06's gap, without excitons, local fields, phonons or spin–orbit coupling", "program": "dft", "known_error": "In our tests on three crystals of molecules or rare-gas atoms the refractive index was 6 to 9% too high, partly because their relaxed cells are denser than the measured ones."}, "notes": ["The onsets rest on HSE06's gap, which is too narrow in such crystals, and leave out excitons, which lower a real edge and so take back much of that error, or reverse it. In our two tests, that gap lay 0.3 and 0.4 eV above the measured edge of absorption.", "The remaining notes are on the crystal's structure and ground state.", "In a crystal of molecules, the gap in r²SCAN+rVV10 was typically 35 to 45% narrower than by G₀W₀ in our tests."], "values": {"refractive_index_at_long_wavelengths": 1.55, "electronic_permittivity": 2.39, "refractive_index_at_589_nm": 1.56, "birefringence_at_long_wavelengths": 0.001, "birefringence_at_589_nm": 0.001, "abbe_number": 69, "onset_of_direct_absorption_at_1_per_μm_eV": 7.76, "onset_above_band_gap_eV": 0.43, "onset_of_direct_absorption_at_10_per_μm_eV": 9.12, "direct_absorption_at_589_nm_per_μm": 0, "efficiency_of_an_ideal_solar_cell_0.5_μm_thick_by_direct_absorption_percent": 0.0}, "structure": {"cell": {"a": 12.051, "c": 12.856}, "sites": [["Si", "6c", 0, 0, 0.2093], ["Si", "18f", 0.0077, 0.2135, 0.0694], ["O", "18f", 0.0049, 0.1287, 0.1674], ["O", "18f", 0.0807, 0.5458, 0.6646], ["Cl", "6c", 0, 0, 0.3653], ["Cl", "18f", 0.0256, 0.3164, 0.4533]], "relaxed_in": "r²SCAN+rVV10", "starting_structure": "a measured one from the Crystallography Open Database"}, "ground_state": {"method": "r²SCAN+rVV10", "program": "dft", "energy_above_hull_meV_per_atom": 34, "magnetic_order": "none"}, "notes_on_the_results": {"notes": ["Every transition is moved up by 1.06 eV, which makes the least direct gap 7.32 eV, as in HSE06. That is also its band gap.", "The transition across r²SCAN+rVV10's least direct gap, at Γ, is forbidden or nearly so: its Kane energy 2|p|²/m is under 0.01 eV. The first transition at that point whose mean Kane energy is 1 eV or more lies 0.39 eV higher.", "Direct absorption that is under 1 per μm, but can still matter in a thick piece, begins at the least direct gap of 7.32 eV.", "Some polarisation reaches 1 per μm at 7.74 eV, and at 7.87 eV all of them do, a spread of 0.13 eV. By axis, it is first reached at 7.74 eV across c and 7.87 eV along c.", "Up to 14 eV, the mean ε₂, smoothed by 0.1 eV, has peaks of 4.1 at 11.1 eV and 3.9 at 12.9 eV.", "The remaining notes are on the crystal's structure and ground state.", "Its volume ends 5% smaller than in the measured structure from which it began. The calculation leaves out thermal and zero-point expansion."]}, "run_times": {"this_property": ["HSE06 single point with band energies (28 atoms, 3×3×3 k-mesh, bands at 3 k-points): 39 s on 16 vCPUs (AMD EPYC).", "r²SCAN+rVV10 single point with independent-particle optics (28 atoms, 54 k-points, 193 bands, k·p interpolation between the k-points): 29 s on 16 vCPUs (AMD EPYC).", "r²SCAN+rVV10 single point with independent-particle optics (28 atoms, 54 k-points, 1 k-point for the optics, 69 empty bands): 17 s on 16 vCPUs (AMD EPYC).", "Together these used 23 vCPU-minutes."]}}